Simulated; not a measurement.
{"formula": "YSc2Ga4", "space_group": "I4/mmm", "property": "optical response and colour of a metal", "method": {"name": "r²SCAN", "program": "dft", "known_error": "In our tests on 21 metals, its reflectance near 633 nm missed the measured one by 4 percentage points in the median, but by 19 to 28 in copper, TiN and AuAl₂, and in an earlier test by 38 in VN."}, "notes": ["The spectrum is that of independent particles, without local fields or spin–orbit coupling. The free electrons' damping isn't calculated, but taken as 0.1 eV. The transitions between bands are smeared by 0.1 eV, and their lifetimes, which would smooth peaks and dips, are left out.", "A reflectance is a flat surface's at normal incidence, and the colour is that of its mirror reflection in daylight. They and ε are means over polarisations. The film is free-standing and has that mean ε, and the sunlight is AM1.5G. The sphere is far smaller than the wavelength, and a value for a range is a mean over photon energy. The dip is the lowest clear local minimum from 390 to 750 nm, and its place is only rough.", "The lowest plasmon is taken as the first energy at which ε₁ rises through zero with an ε₂ under 2, or under 5 if that zero is sharp. The strongest peak of energy loss can lie far higher. Over 8 eV ε₁ often grazes zero, so the plasmon can be many eV wide, and another zero could have counted. Its energy hasn't been tested against measurement."], "values": {"unscreened_plasma_energy_of_free_electrons_eV": 4.34, "least_unscreened_plasma_energy_over_polarisations_eV": 4.22, "polarisation_of_plasmon_and_onset": "none, as they are those of the mean ε", "lowest_plasmon_eV": 14.1, "interband_onset_eV": null, "reflectance_percent": {"450 nm": 48, "550 nm": 51, "633 nm": 44, "650 nm": 47}, "permittivity_at_633_nm": {"ε1": 2.1, "ε2": 13}, "dip_in_reflectance": {"wavelength_nm": 400, "reflectance_percent": 42}, "interband_ε2": {"0.5 eV": 43, "0.75 eV": 18, "1 eV": 16, "1.25 eV": 22, "1.5 eV": 27, "2 eV": 13, "3 eV": 11, "5 eV": 11}, "colour_CIELAB": {"L*": 75, "a*": -5, "b*": 1, "C*": 5}, "sunlight_absorbed_by_an_opaque_piece_percent": 45, "daylight_through_a_10_nm_film_percent": 27, "width_of_hyperbolic_range_eV": 0.0, "absorption_of_a_small_sphere_in_water_um2_per_um3": {"400 to 700 nm": 17, "700 to 1350 nm": 6.3}, "mean_interband_ε2_from_800_to_2500_nm": 22}, "structure": {"cell": {"a": 6.791, "c": 6.042}, "sites": [["Y", "2a", 0, 0, 0], ["Sc", "4d", 0, 0.5, 0.25], ["Ga", "8h", 0.3082, 0.3082, 0]], "relaxed_in": "r²SCAN", "starting_structure": "a calculated one from the Alexandria database"}, "ground_state": {"method": "r²SCAN", "program": "dft", "energy_above_hull_meV_per_atom": 54, "magnetic_order": "none"}, "notes_on_the_results": {"notes": ["The free electrons' plasma energy is 4.34 eV (4.2 across c and 4.6 along c). The mean ε₁ first rises through zero at 1.03 eV, but with an ε₂ of 18 that is too damped to count as a plasmon. The lowest zero that is sharp, or has little loss, is the plasmon at 14.10 eV.", "Up to 8 eV, the mean ε₂ of the transitions between bands has local peaks of 27 at 1.5 eV and 18 at 2.2 eV. It is already over 1 at 0.3 eV, the lowest energy that is looked at, so no onset is given. A clear window, in which it stays under 1 just above the plasmon, is looked for only where the plasmon lies under 5 eV.", "Between 0.5 and 5 eV, a small sphere of it in water absorbs with its most prominent peak at 1.91 eV, where its cross-section for each volume is 14 μm² per μm³ and ε is −1.9 + 12i for the polarisation that absorbs most. By 5 eV that cross-section has risen further, to 47. The sphere's plasmon needs ε₁ near −3.5 and a small ε₂.", "From 3.30 eV to 4.15 eV, ε₁ is negative for one polarisation and positive for another, and that is the widest of several such stretches. But to count as hyperbolic it has to be larger in size than ε₂ in both, and no such range is 0.05 eV wide. Within that stretch it comes nearest at 3.63 eV, where ε is 2.3 + 13i across c and −2.2 + 12i along c.", "The remaining notes are on the crystal's structure and ground state.", "Another structure of this formula, one from Alexandria in space group Immm, lies 42 meV per atom below the crystal."]}, "run_times": {"this_property": ["r²SCAN single point with independent-particle optics (7 atoms, 8×8×8 k-mesh, 100 bands, k·p interpolation between the k-points): 37 s on 4 vCPUs (AMD EPYC)."]}}